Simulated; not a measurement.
{"formula": "Ti2Ni2Ir2ZnAl", "space_group": "P-4m2", "property": "surface energy and work function", "of": {"face": "(0 0 1)", "terminations": ["NiIr, with TiAl at 1.69 Å beneath it as cut", "TiZn, with NiIr at 1.72 Å beneath it as cut"]}, "method": {"name": "r²SCAN on a slab", "program": "dft", "known_error": "In our r²SCAN tests, work functions were 0.2 eV too low on average and up to 0.7 (37 faces of 16 crystals), and five elements' mean surface energies within 21% of measurement; compounds' are untested."}, "notes": ["The slab has no spin, so any moment that Ni would take up at the face is left out.", "The surface stress is rough: in our test on one face of a metal, it went from 0.8 to 1.9 N/m with the mesh and the thickness.", "The cut breaks 12.7 Ir–Zn (2.64 Å), 12.7 Ni–Zn (2.61 Å), 12.7 Ti–Ir (2.64 Å) and 12.7 Ti–Ni (2.61 Å) bonds per nm², for the two new faces together.", "The slab's two sides differ, so its energy and stress are their means, and any pair of numbers is in the order of the terminations.", "The slab is bare and stoichiometric. A learned potential (PET-OMat) chose its cut and starting positions, from which r²SCAN relaxed it, with its middle held. A reconstruction may have been missed, and no other thickness was tried.", "The values leave out spin–orbit coupling."], "caution": "The crystal's structure or ground state is in some doubt; see the notes after the results.", "structure": {"cell": {"a": 3.962, "c": 6.818}, "sites": [["Ti", "1a", 0, 0, 0], ["Ti", "1c", 0.5, 0.5, 0.5], ["Ni", "2g", 0, 0.5, 0.2488], ["Ir", "2g", 0, 0.5, 0.7437], ["Zn", "1b", 0.5, 0.5, 0], ["Al", "1d", 0, 0, 0.5]], "relaxed_in": "r²SCAN", "starting_structure": "a calculated one from the Open Quantum Materials Database", "slab": {"atoms": 16, "thickness_A": 13.6, "surface_cell": {"a": 3.96, "b": 3.96, "gamma": 90.0}}}, "values": {"mean_surface_energy_J_per_m2": 2.39, "work_function_eV": [4.65, 3.99], "mean_tensile_surface_stress_averaged_over_directions_N_per_m": 2.4, "outer_atoms_move_out_from_slab_middle_A": [{"Ni": -0.14, "Ir": -0.11}, {"Ti": -0.07, "Zn": 0.0}]}, "ground_state": {"method": "r²SCAN", "program": "dft", "energy_above_hull_meV_per_atom": 11, "magnetic_order": "none"}, "notes_on_the_results": {"notes": ["Another cut of this face gives 2.5 J/m².", "The remaining notes are on the crystal's structure and ground state.", "The crystal's relaxation moved far from the starting structure."]}, "run_times": {"this_property": ["The learned potential PET-OMat, first guess at the structure, which DFT may not use (8 atoms): 9 s on 4 vCPUs (AMD EPYC).", "The learned potential PET-OMat, screening and relaxations of candidate slabs, 3 runs (at most 112 atoms): from 21 s (1 face) to 2.8 min (13 faces) on 16 vCPUs (AMD EPYC), summing to 3.9 min.", "r²SCAN relaxation in a fixed cell, 4 runs (cell with vacuum): from 21 s (16 atoms, 100 k-points, 5 steps) to 1.8 min (32 atoms, 49 k-points, 5 steps) on 16 vCPUs, summing to 4.2 min.", "r²SCAN single point, 5 runs: from 27 s (16 atoms, 196 k-points, cell with vacuum) to 1.8 min (16 atoms, 10×10×10 k-mesh) on 16 vCPUs, summing to 5.6 min.", "r²SCAN single point, 3 runs (8 atoms): from 36 s (1,960 k-points) to 2.7 min (2,100 k-points) on 4 vCPUs, summing to 5.0 min.", "Together these used 4.0 vCPU-hours.", "These runs were for 4 cuts of its faces together."]}}